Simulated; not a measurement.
{"formula": "Ti2VIr", "space_group": "P4_2/mmc", "property": "a calculation that gave no result", "of": {"calculation": "magnetocrystalline anisotropy", "settings": {"functional": "r2SCAN", "self-consistent": false}}, "method": {"name": "magnetocrystalline anisotropy, for the crystal as relaxed in r²SCAN", "program": "dft"}, "caution": "The crystal's structure or ground state is in some doubt; see the notes after the results.", "structure": {"cell": {"a": 4.962, "c": 4.824}, "sites": [["Ti", "4j", 0.2521, 0, 0], ["V", "2f", 0.5, 0.5, 0.25], ["Ir", "2c", 0, 0.5, 0]], "relaxed_in": "r²SCAN", "starting_structure": "a calculated one from the Open Quantum Materials Database"}, "ground_state": {"method": "r²SCAN", "program": "dft", "energy_above_hull_meV_per_atom": 78, "magnetic_order": "antiferromagnetic", "kind_of_order_is_decided_in_this_method": false}, "notes_on_the_results": {"notes": ["The anisotropy is not settled, since the spins' response to spin–orbit coupling could not be solved.", "The remaining notes are on the crystal's structure and ground state.", "The crystal lies 78 meV per atom above another structure of this formula, one from the Materials Project in space group Fm-3m.", "The magnetic order is undecided, since the lowest states are too close to rank with confidence. DFT often gives a metal weak moments that the real one lacks, so this one's may not be real."]}, "run_times": {"this_calculation": ["r²SCAN single point with force-theorem magnetic anisotropy, stopped by an error (8 atoms, 432 k-points, spin-polarised): 61 s on 16 vCPUs (Intel Xeon)."]}}